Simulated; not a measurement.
{"formula": "Cu2Mg(PO4)2", "space_group": "P1", "property": "lattice thermal conductivity", "of": {"temperature_K": 600}, "method": {"name": "the phonons' Boltzmann equation with three-phonon, four-phonon and isotope scattering but none by spins, and wave-like tunnelling between branches, on forces from r²SCAN", "program": "The DFT code, phono3py 4.13 and FourPhonon 1.3, with our own scripts for the force constants", "known_error": "In our test of r²SCAN near 300 K on 44 crystals that are bonded in three dimensions, it lay typically 13% above single crystals' measured values and 50% above polycrystals', and one in ten was off by a factor of 2. None of those was a metal or a magnet, or held hydrogen."}, "notes": ["The crystal is taken as perfectly ordered, and any mixing of its elements on one kind of site, as in a solid solution, would usually lower the conductivity, and greatly if their masses differ widely.", "The conductivity is a mean over directions, for the perfect lattice as it is at 0 K, whether or not that survives to this temperature.", "The force constants were fitted to the forces in 142 randomly displaced supercells, with Born charges found by perturbation theory with PBEsol+U, on the crystal as relaxed in that, with a U of 7 eV on Cu.", "The forces are those of the antiferromagnetic state that was calculated, at 0 K. Heat that the spins carry is left out, and so is their scattering of phonons. That scattering would lower the lattice's part, above all where the spins are disordered. In our test at 300 K, MnF₂, MnO and MnTe, and NiO and Fe₂O₃ with a U, came out at 0.7 to 1.4 times their measured conductivities, but Cr₂O₃ at 3.4 times.", "The strongest bonds set the cubic forces' share, which says little of a loosely held atom.", "The carriers' medians are weighted by the heat that each mode carries, and that of the free path needn't be the product of the other two. These medians follow whichever modes still carry the heat, so more scattering can raise them.", "Branches are counted from the lowest at each wavevector.", "The phonons' mesh has 693 wavevectors, and a listed mode's share of the heat is that of all its equivalent wavevectors together. The modes nearest Γ also stand for the longer waves that the mesh misses, so their shares, and those of the lowest frequencies, depend on the mesh. The four-phonon rates are sampled at random, so the lifetime and share of a mode that is scattered mostly that way can be far off.", "Tunnelling between branches is in the conductivity, and is left out of the shares of the heat and of the medians.", "An element's sites are numbered in the order in which the structure lists them.", "The heat capacity and the diffusivity too are the vibrations' alone.", "Wavevectors q are in the reciprocal axes of the conventional cell.", "The remaining notes are on the crystal's structure and ground state.", "r²SCAN can choose the wrong magnetic order, or give one to a crystal that really has none."], "caution": "The crystal's structure or ground state is in some doubt; see the notes after the results.", "values": {"conductivity_W_per_m_K": 3.0, "conductivity_by_axis_W_per_m_K": {"a": 3.5, "b": 2.5, "c": 3.0}, "principal_conductivities_W_per_m_K": [2.2, 3.0, 3.8], "isotopically_pure_conductivity_W_per_m_K": 3.0, "conductivity_in_100_nm_grains_W_per_m_K": 2.4, "conductivity_by_axis_within_one_100_nm_grain_W_per_m_K": {"a": 2.8, "b": 2.0, "c": 2.5}, "frequency_below_which_heat_is_carried_in_100_nm_grains_cm-1": {"50%": 75, "90%": 232}, "percent_of_heat_by_the_lowest_three_branches_in_100_nm_grains": 68, "lattice_thermal_diffusivity_mm2_per_s": 0.91, "isochoric_heat_capacity_MJ_per_m3_K": 3.3, "heat_carriers": {"median_free_path_nm": 18, "median_speed_km_per_s": 3.1, "median_lifetime_ps": 4.9, "percent_of_heat_capacity_that_carries_half_the_heat": 0.51}, "frequency_below_which_heat_is_carried_cm-1": {"50%": 62, "90%": 202}, "percent_of_heat_by_frequency_cm-1": {"0 to 50": 38, "50 to 100": 32, "100 to 150": 13, "150 to 200": 7, "200 to 250": 3, "250 to 300": 1, "300 to 350": 1, "over 350": 5}, "percent_of_heat_by_branch": {"1": 27, "2": 32, "3": 15, "4": 4, "5": 4, "6": 3, "7 to 39": 14}, "modes_that_carry_the_most_heat": [{"branch": 2, "at": "q = (0, 0, 1/7)", "equivalent_wavevectors": 2, "frequency_cm-1": 30, "speed_km_per_s": 4.4, "lifetime_ps": 26, "percent_of_heat": 3.3}, {"branch": 1, "at": "q = (0, 1/9, 0)", "equivalent_wavevectors": 2, "frequency_cm-1": 26, "speed_km_per_s": 3.3, "lifetime_ps": 40, "percent_of_heat": 2.6}, {"branch": 1, "at": "q = (1/11, 0, 0)", "equivalent_wavevectors": 2, "frequency_cm-1": 21, "speed_km_per_s": 3.4, "lifetime_ps": 38, "percent_of_heat": 2.3}, {"branch": 1, "at": "q = (0, 0, 1/7)", "equivalent_wavevectors": 2, "frequency_cm-1": 24, "speed_km_per_s": 3.1, "lifetime_ps": 35, "percent_of_heat": 2.3}, {"branch": 2, "at": "q = (1/11, 0, 0)", "equivalent_wavevectors": 2, "frequency_cm-1": 27, "speed_km_per_s": 3.9, "lifetime_ps": 27, "percent_of_heat": 2.2}, {"branch": 2, "at": "q = (1/11, 1/9, 0)", "equivalent_wavevectors": 2, "frequency_cm-1": 25, "speed_km_per_s": 3.0, "lifetime_ps": 35, "percent_of_heat": 2.0}, {"branch": 3, "at": "q = (1/11, 0, 0)", "equivalent_wavevectors": 2, "frequency_cm-1": 50, "speed_km_per_s": 7.3, "lifetime_ps": 6.4, "percent_of_heat": 1.8}, {"branch": 1, "at": "q = (1/11, 1/9, 0)", "equivalent_wavevectors": 2, "frequency_cm-1": 23, "speed_km_per_s": 2.9, "lifetime_ps": 34, "percent_of_heat": 1.8}], "heat_capacity_weighted_anharmonic_linewidth_percent_of_frequency": 3.9, "cubic_forces_at_classical_thermal_displacements_percent_of_harmonic": 20, "four_phonon_percent_of_heat_carrying_phonons_scattering": 19, "tunnelling_percent_of_conductivity": 18}, "structure": {"cell": {"a": 4.838, "b": 5.284, "c": 6.295, "alpha": 71.94, "beta": 87.13, "gamma": 68.82}, "sites": [["Cu", "1a", 0, 0, 0], ["Cu", "1a", 0.2766, 0.2213, 0.3136], ["Mg", "1a", 0.5619, 0.4709, 0.6246], ["P", "1a", 0.6386, 0.5678, 0.0946], ["P", "1a", 0.9191, 0.8675, 0.5409], ["O", "1a", 0.0443, -0.0048, 0.3145], ["O", "1a", 0.1273, 0.5664, 0.6561], ["O", "1a", 0.429, 0.8691, 0.9736], ["O", "1a", 0.5128, 0.4417, 0.3176], ["O", "1a", 0.6097, 0.8648, 0.4896], ["O", "1a", 0.6656, 0.3703, 0.9507], ["O", "1a", 0.8892, 0.0694, 0.6819], ["O", "1a", 0.9461, 0.5703, 0.1473]], "relaxed_in": "r²SCAN", "starting_structure": "a calculated one from the Materials Project"}, "ground_state": {"method": "r²SCAN", "program": "dft", "energy_above_hull_meV_per_atom": 4, "magnetic_order": "antiferromagnetic"}, "notes_on_the_results": {"notes": ["The direction of the lowest principal value lies 31° from the normal to a and c.", "The conductivity would be 22% higher without four-phonon scattering, and unchanged in the relaxation-time approximation.", "Our own correction for the longest sound waves, which phono3py's mesh samples poorly, gives 13% of the conductivity.", "The grains' walls are taken to scatter every phonon. The conductivity in grains includes 0.55 W/(m K) of tunnelling, which was calculated again with the walls' scattering added to the modes' widths. The values by axis within one grain include tunnelling.", "Tunnelling isn't calculated again for the mean values without four-phonon scattering and with one isotope of each element, but is held at 0.54 W/(m K).", "By the fitted force constants, the lowest optical mode at Γ is 94 cm⁻¹, with 74% of its kinetic energy on Cu (63% on Cu1 and 12% on Cu2) and 20% on O; and the lowest mode of the waves that double the cell, at q = (0, 0, 1/2), is 67 cm⁻¹, with 48% of its kinetic energy on Cu (24% on Cu1 and 24% on Cu2), 31% on O and 15% on P. A mode can be low because its atoms are heavy, so these shares needn't show which atom is held most loosely.", "A separate calculation of its harmonic spectrum, by frozen waves, found no imaginary mode at its own wavevectors.", "The remaining notes are on the crystal's structure and ground state.", "Learned potentials relaxed some other structures of this formula and put them higher, and DFT didn't calculate them, so one may still be lower.", "Without a U, the gap in r²SCAN of a compound with moments on an open d shell can be several times too narrow."]}, "run_times": {"this_property": ["Drawing of randomly displaced supercells: 5 s on 4 vCPUs (AMD EPYC).", "r²SCAN single point, 146 runs (spin-polarised): from 19 s (78 atoms, 6 k-points) to 93 s (130 atoms, 12 k-points) on 16 vCPUs (AMD EPYC), summing to 1.8 h.", "PBEsol+U single point, 3 runs (26 atoms, spin-polarised): from 13 s (36 k-points) to 40 s (150 k-points) on 16 vCPUs (AMD EPYC), summing to 67 s.", "PBEsol+U search for the lowest filling of the orbitals (26 atoms, 12 k-points, spin-polarised, light settings): 20 s on 4 vCPUs (AMD EPYC).", "PBEsol+U relaxation (26 atoms, 36 k-points, spin-polarised, 7 steps): 29 s on 16 vCPUs (AMD EPYC).", "PBEsol+U single point with band energies, 2 runs (26 atoms, 150 k-points, spin-polarised): 48 s (bands at 46 k-points) and 84 s (bands at 156 k-points) on 16 vCPUs (AMD EPYC).", "PBEsol+U DFPT permittivity and Born charges with their ground state (26 atoms, 60 k-points, further k-points of its own for the field's response, spin-polarised): 84 s on 16 vCPUs (AMD EPYC).", "phono3py and FourPhonon, phonon Boltzmann transport with three-phonon scattering and randomly sampled four-phonon processes, after a fit of force constants to given forces (13 atoms, 693 three-phonon q-points): 27 min on 16 vCPUs (AMD EPYC).", "Together these used 38 vCPU-hours."]}}